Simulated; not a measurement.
{"formula": "SrSnO3", "space_group": "I4/mcm", "property": "elastic stiffness", "method": {"name": "r²SCAN, from the stresses under small strains with the atoms relaxed, at 0 K", "program": "dft", "known_error": "In our tests of r²SCAN on semiconductors and insulators without moments, the bulk modulus was typically 6% from the measured one (167 crystals), and the shear modulus 4%, mostly too high (57)."}, "notes": ["The values leave out spin–orbit coupling.", "The remaining notes are on the crystal's structure and ground state.", "A real form can lie above another if it is made at high pressure or temperature. DFT can also misrank two forms, as r²SCAN puts rutile above anatase, and hcp Co above bcc.", "The gap in r²SCAN is typically 20 to 30% too narrow, by our tests."], "caution": "Some of these results are doubtful; see the notes after them.", "values": {"bulk_modulus_GPa": null, "shear_modulus_GPa": null, "young_modulus_GPa": null, "poisson_ratio": null, "elastically_stable": null, "elastic_constants_GPa": null, "density_g_per_cm3": 6.38}, "measured": ["Measured on SrSnO3 (orthorhombic, Pnma): density 6.56 g/cm³ (powder, X-ray density).", "Measured on SrSnO3 (perovskite, Pnma): density 6.434 g/cm³ (from unit-cell volume)."], "structure": {"cell": {"a": 5.675, "c": 8.225}, "sites": [["Sr", "4b", 0, 0.5, 0.25], ["Sn", "4c", 0, 0, 0], ["O", "4a", 0, 0, 0.25], ["O", "8h", 0.1978, 0.6978, 0]], "relaxed_in": "r²SCAN", "starting_structure": "a calculated one from the Materials Project"}, "ground_state": {"method": "r²SCAN", "program": "dft", "energy_above_hull_meV_per_atom": 7, "magnetic_order": "none"}, "notes_on_the_results": {"notes": ["A strain of about 1% moves atoms by up to 0.25 Å, too far for the stresses to be taken as linear in it, so there are no reliable elastic constants. The crystal is very soft along that motion, or unstable. Atoms of the site O1, counting that element's sites in the structure's order, move furthest, one of them roughly along b, under the strain ε₂ = +1%, ε₅ = −1.5% (x along a and y in the plane of a and b).", "A linear fit to the stresses all the same gives, in GPa, C₁₁ = 242, C₁₂ = 91.8, C₁₃ = 117, C₃₃ = 316, C₄₄ = 45.2, C₆₆ = 97.1 (atoms relaxed under strains of about 1%, x along a and y in the plane of a and b). Hill's mean of those gives a bulk modulus of 159 GPa and a shear modulus of 65.7 GPa. These numbers may be far off, and don't count as results.", "The remaining notes are on the crystal's structure and ground state.", "The crystal lies 7 meV per atom above another structure of this formula, a measured one (COD 9014162) in space group Pnma."]}, "run_times": {"this_property": ["r²SCAN relaxation in a fixed cell for the elastic constants, 2 runs (10 atoms, 5×5×5 k-mesh): 14 s (7 steps) and 28 s (12 steps) on 16 vCPUs.", "r²SCAN relaxation in a fixed cell for the elastic constants, 2 runs (10 atoms, 5×5×5 k-mesh, 5 steps): 33 to 34 s each on 4 vCPUs (Intel Xeon).", "Together these used 16 vCPU-minutes."]}}